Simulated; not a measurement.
{"series": "on Ge(100)-(2×1), with one H on each dimer atom: M(NMe₂)₄ swaps NMe₂ for the hydrogen of Ge–H", "what_changes": "the central atom M", "about": "These values are gathered from the members' own records, and the series may have further members that aren't given here. A pair of members is compared in the methods that have both. The methods disagree on it if two put it in opposite orders, each by more than any stated margin, and it's otherwise too close to tell if one is within that margin. Signs are counted likewise. A percentage is null where the mean size is within the margin. Agreement between methods doesn't show that they're right.", "quantities": [{"quantity": "the barrier from the lowest earlier minimum on the surface to the saddle, in eV", "methods_and_checks": [{"for": ["Hf", "Ti", "Zr"], "about": "Plane-wave PAW DFT on slabs in the DFT code, with no zero-point terms. A learned potential proposed the structures, r²SCAN+rVV10 converged them, and any other method is a single point on those. This sort of step hasn't been checked against measurements. Where 17 of our saddles' energies from the gas were set against experiments, mostly for small molecules on silicon and metals, r²SCAN+rVV10 was off by 0.38 eV on average (70% of their mean size), and too low in 16. On the same structures the error was 0.30 eV (55%) in rev-vdW-DF2, 0.28 eV (51%) in RPBE. RPBE has no dispersion term, so can put a state that dispersion binds, as it does a large adsorbed molecule, far too high. The methods' agreement is therefore also counted without it."}, {"for": ["Sn"], "about": "Plane-wave PAW DFT on slabs in the DFT code, with no zero-point terms. A learned potential proposed the structures, r²SCAN+rVV10 converged them, and any other method is a single point on those. This sort of step hasn't been checked against measurements. Where 17 of our saddles' energies from the gas were set against experiments, mostly for small molecules on silicon and metals, r²SCAN+rVV10 was off by 0.38 eV on average (70% of their mean size), and too low in 16. On the same structures the error was 0.30 eV (55%) in rev-vdW-DF2, 0.28 eV (51%) in RPBE. RPBE has no dispersion term, so can put a state that dispersion binds, as it does a large adsorbed molecule, far too high. The methods' agreement is therefore also counted without it. A value “on a cluster” is a hybrid's on the slab, corrected to the named method on a cluster that is cut from it, and so isn't independent of that hybrid's."}], "members": [{"member": "Hf", "note": "Its value was withheld."}, {"member": "Sn", "r²SCAN+rVV10": 0.8, "HSE06-D3(BJ)": 0.89, "rev-vdW-DF2": 0.7, "RPBE": 1.06, "ωB97M-V on a cluster": 0.97}, {"member": "Ti", "note": "Its own record lists a doubt.", "r²SCAN+rVV10": 0.95, "HSE06-D3(BJ)": 1.01, "rev-vdW-DF2": 0.98, "RPBE": 1.74, "ωB97M-V": 1.13}, {"member": "Zr", "r²SCAN+rVV10": 0.68, "HSE06-D3(BJ)": 0.73, "rev-vdW-DF2": 0.63, "RPBE": 1.38, "ωB97M-V": 0.84}], "agreement": {"margin": 0.03, "all methods but RPBE and ωB97M-V on a cluster": {"on_each_member's_sign": {"agree": 3, "disagree": 0}, "on_each_pair's_order": {"agree": 3, "disagree": 0}}, "all methods": {"on_each_member's_sign": {"agree": 3, "disagree": 0}, "on_each_pair's_order": {"agree": 2, "disagree": 1}}, "HSE06-D3(BJ) against r²SCAN+rVV10": {"on_each_member's_sign": {"agree": 3, "disagree": 0}, "on_each_pair's_order": {"agree": 3, "disagree": 0}, "mean_difference": 0.0667, "mean_absolute_difference_as_percent_of_the_mean_size": 8.2, "mean_absolute_difference_in_changes_between_members_as_percent_of_their_mean_size": 14.8}, "rev-vdW-DF2 against r²SCAN+rVV10": {"on_each_member's_sign": {"agree": 3, "disagree": 0}, "on_each_pair's_order": {"agree": 3, "disagree": 0}, "mean_difference": -0.04, "mean_absolute_difference_as_percent_of_the_mean_size": 7.4, "mean_absolute_difference_in_changes_between_members_as_percent_of_their_mean_size": 48.1}, "ωB97M-V against r²SCAN+rVV10": {"on_each_member's_sign": {"agree": 2, "disagree": 0}, "on_each_pair's_order": {"agree": 1, "disagree": 0}, "mean_difference": 0.17, "mean_absolute_difference_as_percent_of_the_mean_size": 20.9, "mean_absolute_difference_in_changes_between_members_as_percent_of_their_mean_size": 7.4}, "RPBE against r²SCAN+rVV10": {"on_each_member's_sign": {"agree": 3, "disagree": 0}, "on_each_pair's_order": {"agree": 2, "disagree": 1}, "mean_difference": 0.583, "mean_absolute_difference_as_percent_of_the_mean_size": 72.0, "mean_absolute_difference_in_changes_between_members_as_percent_of_their_mean_size": 196.3}}}, {"quantity": "the largest rise on the whole way from the reactants to the products, any desorption included, in eV", "methods_and_checks": [{"for": ["Hf", "Ti", "Zr"], "about": "Plane-wave PAW DFT on slabs in the DFT code, with no zero-point terms. A learned potential proposed the structures, r²SCAN+rVV10 converged them, and any other method is a single point on those. This sort of step hasn't been checked against measurements. Where 17 of our saddles' energies from the gas were set against experiments, mostly for small molecules on silicon and metals, r²SCAN+rVV10 was off by 0.38 eV on average (70% of their mean size), and too low in 16. On the same structures the error was 0.30 eV (55%) in rev-vdW-DF2, 0.28 eV (51%) in RPBE. RPBE has no dispersion term, so can put a state that dispersion binds, as it does a large adsorbed molecule, far too high. The methods' agreement is therefore also counted without it."}, {"for": ["Sn"], "about": "Plane-wave PAW DFT on slabs in the DFT code, with no zero-point terms. A learned potential proposed the structures, r²SCAN+rVV10 converged them, and any other method is a single point on those. This sort of step hasn't been checked against measurements. Where 17 of our saddles' energies from the gas were set against experiments, mostly for small molecules on silicon and metals, r²SCAN+rVV10 was off by 0.38 eV on average (70% of their mean size), and too low in 16. On the same structures the error was 0.30 eV (55%) in rev-vdW-DF2, 0.28 eV (51%) in RPBE. RPBE has no dispersion term, so can put a state that dispersion binds, as it does a large adsorbed molecule, far too high. The methods' agreement is therefore also counted without it. A value “on a cluster” is a hybrid's on the slab, corrected to the named method on a cluster that is cut from it, and so isn't independent of that hybrid's."}], "members": [{"member": "Hf", "note": "Its value was withheld."}, {"member": "Sn", "r²SCAN+rVV10": 0.8, "HSE06-D3(BJ)": 0.89, "rev-vdW-DF2": 0.7, "RPBE": 1.74, "ωB97M-V on a cluster": 0.97}, {"member": "Ti", "note": "Its own record lists a doubt.", "r²SCAN+rVV10": 1.5, "HSE06-D3(BJ)": 1.62, "rev-vdW-DF2": 1.42, "RPBE": 2.36, "ωB97M-V": 1.5}, {"member": "Zr", "r²SCAN+rVV10": 1.5, "HSE06-D3(BJ)": 1.62, "rev-vdW-DF2": 1.4, "RPBE": 2.01, "ωB97M-V": 1.54}], "agreement": {"margin": 0.03, "all methods but RPBE and ωB97M-V on a cluster": {"on_each_member's_sign": {"agree": 3, "disagree": 0}, "on_each_pair's_order": {"agree": 2, "disagree": 0, "too_close_to_tell": 1}}, "all methods": {"on_each_member's_sign": {"agree": 3, "disagree": 0}, "on_each_pair's_order": {"agree": 2, "disagree": 1}}, "HSE06-D3(BJ) against r²SCAN+rVV10": {"on_each_member's_sign": {"agree": 3, "disagree": 0}, "on_each_pair's_order": {"agree": 2, "disagree": 0, "too_close_to_tell": 1}, "mean_difference": 0.11, "mean_absolute_difference_as_percent_of_the_mean_size": 8.7, "mean_absolute_difference_in_changes_between_members_as_percent_of_their_mean_size": 4.3}, "rev-vdW-DF2 against r²SCAN+rVV10": {"on_each_member's_sign": {"agree": 3, "disagree": 0}, "on_each_pair's_order": {"agree": 2, "disagree": 0, "too_close_to_tell": 1}, "mean_difference": -0.0933, "mean_absolute_difference_as_percent_of_the_mean_size": 7.4, "mean_absolute_difference_in_changes_between_members_as_percent_of_their_mean_size": 2.9}, "ωB97M-V against r²SCAN+rVV10": {"on_each_member's_sign": {"agree": 2, "disagree": 0}, "on_each_pair's_order": {"agree": 0, "disagree": 0, "too_close_to_tell": 1}, "mean_difference": 0.02, "mean_absolute_difference_as_percent_of_the_mean_size": 1.3, "mean_absolute_difference_in_changes_between_members_as_percent_of_their_mean_size": null}, "RPBE against r²SCAN+rVV10": {"on_each_member's_sign": {"agree": 3, "disagree": 0}, "on_each_pair's_order": {"agree": 2, "disagree": 0, "too_close_to_tell": 1}, "mean_difference": 0.77, "mean_absolute_difference_as_percent_of_the_mean_size": 60.8, "mean_absolute_difference_in_changes_between_members_as_percent_of_their_mean_size": 61.4}}}, {"quantity": "the saddle's energy from the gas, in eV", "methods_and_checks": [{"for": ["Hf", "Ti", "Zr"], "about": "Plane-wave PAW DFT on slabs in the DFT code, with no zero-point terms. A learned potential proposed the structures, r²SCAN+rVV10 converged them, and any other method is a single point on those. This sort of step hasn't been checked against measurements. Where 17 of our saddles' energies from the gas were set against experiments, mostly for small molecules on silicon and metals, r²SCAN+rVV10 was off by 0.38 eV on average (70% of their mean size), and too low in 16. On the same structures the error was 0.30 eV (55%) in rev-vdW-DF2, 0.28 eV (51%) in RPBE. RPBE has no dispersion term, so can put a state that dispersion binds, as it does a large adsorbed molecule, far too high. The methods' agreement is therefore also counted without it."}, {"for": ["Sn"], "about": "Plane-wave PAW DFT on slabs in the DFT code, with no zero-point terms. A learned potential proposed the structures, r²SCAN+rVV10 converged them, and any other method is a single point on those. This sort of step hasn't been checked against measurements. Where 17 of our saddles' energies from the gas were set against experiments, mostly for small molecules on silicon and metals, r²SCAN+rVV10 was off by 0.38 eV on average (70% of their mean size), and too low in 16. On the same structures the error was 0.30 eV (55%) in rev-vdW-DF2, 0.28 eV (51%) in RPBE. RPBE has no dispersion term, so can put a state that dispersion binds, as it does a large adsorbed molecule, far too high. The methods' agreement is therefore also counted without it. A value “on a cluster” is a hybrid's on the slab, corrected to the named method on a cluster that is cut from it, and so isn't independent of that hybrid's."}], "members": [{"member": "Hf", "note": "Its value was withheld."}, {"member": "Sn", "r²SCAN+rVV10": 0.08, "HSE06-D3(BJ)": 0.02, "rev-vdW-DF2": 0.09, "RPBE": 1.74, "ωB97M-V on a cluster": 0.14}, {"member": "Ti", "note": "Its own record lists a doubt.", "r²SCAN+rVV10": 0.3, "HSE06-D3(BJ)": 0.18, "rev-vdW-DF2": 0.41, "RPBE": 2.36, "ωB97M-V": 0.37}, {"member": "Zr", "r²SCAN+rVV10": -0.02, "HSE06-D3(BJ)": -0.13, "rev-vdW-DF2": 0.02, "RPBE": 2.01, "ωB97M-V": 0.03}], "agreement": {"margin": 0.03, "all methods but RPBE and ωB97M-V on a cluster": {"on_each_member's_sign": {"agree": 1, "disagree": 0, "too_close_to_tell": 2}, "on_each_pair's_order": {"agree": 3, "disagree": 0}}, "all methods": {"on_each_member's_sign": {"agree": 1, "disagree": 1, "too_close_to_tell": 1}, "on_each_pair's_order": {"agree": 2, "disagree": 1}}, "HSE06-D3(BJ) against r²SCAN+rVV10": {"on_each_member's_sign": {"agree": 1, "disagree": 0, "too_close_to_tell": 2}, "on_each_pair's_order": {"agree": 3, "disagree": 0}, "mean_difference": -0.0967, "mean_absolute_difference_as_percent_of_the_mean_size": 72.5, "mean_absolute_difference_in_changes_between_members_as_percent_of_their_mean_size": 18.8}, "rev-vdW-DF2 against r²SCAN+rVV10": {"on_each_member's_sign": {"agree": 2, "disagree": 0, "too_close_to_tell": 1}, "on_each_pair's_order": {"agree": 3, "disagree": 0}, "mean_difference": 0.0533, "mean_absolute_difference_as_percent_of_the_mean_size": 40.0, "mean_absolute_difference_in_changes_between_members_as_percent_of_their_mean_size": 31.2}, "ωB97M-V against r²SCAN+rVV10": {"on_each_member's_sign": {"agree": 1, "disagree": 0, "too_close_to_tell": 1}, "on_each_pair's_order": {"agree": 1, "disagree": 0}, "mean_difference": 0.06, "mean_absolute_difference_as_percent_of_the_mean_size": 37.5, "mean_absolute_difference_in_changes_between_members_as_percent_of_their_mean_size": 6.3}, "RPBE against r²SCAN+rVV10": {"on_each_member's_sign": {"agree": 2, "disagree": 0, "too_close_to_tell": 1}, "on_each_pair's_order": {"agree": 2, "disagree": 1}, "mean_difference": 1.92, "mean_absolute_difference_as_percent_of_the_mean_size": 1437.5, "mean_absolute_difference_in_changes_between_members_as_percent_of_their_mean_size": 125.0}}}, {"quantity": "the adsorption energy, in eV", "methods_and_checks": [{"for": ["Hf", "Ti", "Zr"], "about": "Plane-wave PAW DFT on slabs in the DFT code, with no zero-point terms. A learned potential proposed the structures, r²SCAN+rVV10 converged them, and any other method is a single point on those. This sort of step hasn't been checked against measurements. Where 17 of our saddles' energies from the gas were set against experiments, mostly for small molecules on silicon and metals, r²SCAN+rVV10 was off by 0.38 eV on average (70% of their mean size), and too low in 16. On the same structures the error was 0.30 eV (55%) in rev-vdW-DF2, 0.28 eV (51%) in RPBE. RPBE has no dispersion term, so can put a state that dispersion binds, as it does a large adsorbed molecule, far too high. The methods' agreement is therefore also counted without it."}, {"for": ["Sn"], "about": "Plane-wave PAW DFT on slabs in the DFT code, with no zero-point terms. A learned potential proposed the structures, r²SCAN+rVV10 converged them, and any other method is a single point on those. This sort of step hasn't been checked against measurements. Where 17 of our saddles' energies from the gas were set against experiments, mostly for small molecules on silicon and metals, r²SCAN+rVV10 was off by 0.38 eV on average (70% of their mean size), and too low in 16. On the same structures the error was 0.30 eV (55%) in rev-vdW-DF2, 0.28 eV (51%) in RPBE. RPBE has no dispersion term, so can put a state that dispersion binds, as it does a large adsorbed molecule, far too high. The methods' agreement is therefore also counted without it. A value “on a cluster” is a hybrid's on the slab, corrected to the named method on a cluster that is cut from it, and so isn't independent of that hybrid's."}], "members": [{"member": "Hf", "note": "Its own record lists a doubt.", "r²SCAN+rVV10": -0.69, "HSE06-D3(BJ)": -0.84, "rev-vdW-DF2": -0.61, "RPBE": 0.53, "ωB97M-V": -0.79}, {"member": "Sn", "r²SCAN+rVV10": -0.72, "HSE06-D3(BJ)": -0.88, "rev-vdW-DF2": -0.61, "RPBE": 0.68, "ωB97M-V on a cluster": -0.84}, {"member": "Ti", "note": "Its own record lists a doubt.", "r²SCAN+rVV10": -0.65, "HSE06-D3(BJ)": -0.82, "rev-vdW-DF2": -0.58, "RPBE": 0.61, "ωB97M-V": -0.77}, {"member": "Zr", "r²SCAN+rVV10": -0.7, "HSE06-D3(BJ)": -0.85, "rev-vdW-DF2": -0.61, "RPBE": 0.63, "ωB97M-V": -0.81}], "agreement": {"margin": 0.03, "all methods but RPBE and ωB97M-V on a cluster": {"on_each_member's_sign": {"agree": 4, "disagree": 0}, "on_each_pair's_order": {"agree": 0, "disagree": 0, "too_close_to_tell": 6}}, "all methods": {"on_each_member's_sign": {"agree": 0, "disagree": 4}, "on_each_pair's_order": {"agree": 0, "disagree": 2, "too_close_to_tell": 4}}, "HSE06-D3(BJ) against r²SCAN+rVV10": {"on_each_member's_sign": {"agree": 4, "disagree": 0}, "on_each_pair's_order": {"agree": 1, "disagree": 0, "too_close_to_tell": 5}, "mean_difference": -0.158, "mean_absolute_difference_as_percent_of_the_mean_size": 22.8, "mean_absolute_difference_in_changes_between_members_as_percent_of_their_mean_size": 31.8}, "rev-vdW-DF2 against r²SCAN+rVV10": {"on_each_member's_sign": {"agree": 4, "disagree": 0}, "on_each_pair's_order": {"agree": 0, "disagree": 0, "too_close_to_tell": 6}, "mean_difference": 0.0875, "mean_absolute_difference_as_percent_of_the_mean_size": 12.7, "mean_absolute_difference_in_changes_between_members_as_percent_of_their_mean_size": 59.1}, "ωB97M-V against r²SCAN+rVV10": {"on_each_member's_sign": {"agree": 3, "disagree": 0}, "on_each_pair's_order": {"agree": 1, "disagree": 0, "too_close_to_tell": 2}, "mean_difference": -0.11, "mean_absolute_difference_as_percent_of_the_mean_size": 16.2, "mean_absolute_difference_in_changes_between_members_as_percent_of_their_mean_size": 40.0}, "RPBE against r²SCAN+rVV10": {"on_each_member's_sign": {"agree": 0, "disagree": 4}, "on_each_pair's_order": {"agree": 1, "disagree": 1, "too_close_to_tell": 4}, "mean_difference": 1.3, "mean_absolute_difference_as_percent_of_the_mean_size": 188.8, "mean_absolute_difference_in_changes_between_members_as_percent_of_their_mean_size": 277.3}}}, {"quantity": "the reaction energy, in eV", "methods_and_checks": [{"for": ["Hf", "Ti", "Zr"], "about": "Plane-wave PAW DFT on slabs in the DFT code, with no zero-point terms. A learned potential proposed the structures, r²SCAN+rVV10 converged them, and any other method is a single point on those. This sort of step hasn't been checked against measurements. Where 17 of our saddles' energies from the gas were set against experiments, mostly for small molecules on silicon and metals, r²SCAN+rVV10 was off by 0.38 eV on average (70% of their mean size), and too low in 16. On the same structures the error was 0.30 eV (55%) in rev-vdW-DF2, 0.28 eV (51%) in RPBE. RPBE has no dispersion term, so can put a state that dispersion binds, as it does a large adsorbed molecule, far too high. The methods' agreement is therefore also counted without it."}, {"for": ["Sn"], "about": "Plane-wave PAW DFT on slabs in the DFT code, with no zero-point terms. A learned potential proposed the structures, r²SCAN+rVV10 converged them, and any other method is a single point on those. This sort of step hasn't been checked against measurements. Where 17 of our saddles' energies from the gas were set against experiments, mostly for small molecules on silicon and metals, r²SCAN+rVV10 was off by 0.38 eV on average (70% of their mean size), and too low in 16. On the same structures the error was 0.30 eV (55%) in rev-vdW-DF2, 0.28 eV (51%) in RPBE. RPBE has no dispersion term, so can put a state that dispersion binds, as it does a large adsorbed molecule, far too high. The methods' agreement is therefore also counted without it. A value “on a cluster” is a hybrid's on the slab, corrected to the named method on a cluster that is cut from it, and so isn't independent of that hybrid's."}], "members": [{"member": "Hf", "note": "Its own record lists a doubt.", "r²SCAN+rVV10": 0.81, "HSE06-D3(BJ)": 0.77, "rev-vdW-DF2": 0.79, "RPBE": 1.08, "ωB97M-V": 0.75}, {"member": "Sn", "r²SCAN+rVV10": -0.17, "HSE06-D3(BJ)": -0.22, "rev-vdW-DF2": -0.2, "RPBE": 0.04, "ωB97M-V on a cluster": -0.18}, {"member": "Ti", "note": "Its own record lists a doubt.", "r²SCAN+rVV10": 0.85, "HSE06-D3(BJ)": 0.79, "rev-vdW-DF2": 0.84, "RPBE": 1.1, "ωB97M-V": 0.73}, {"member": "Zr", "r²SCAN+rVV10": 0.8, "HSE06-D3(BJ)": 0.77, "rev-vdW-DF2": 0.79, "RPBE": 1.11, "ωB97M-V": 0.73}], "agreement": {"margin": 0.03, "all methods but RPBE and ωB97M-V on a cluster": {"on_each_member's_sign": {"agree": 4, "disagree": 0}, "on_each_pair's_order": {"agree": 3, "disagree": 0, "too_close_to_tell": 3}}, "all methods": {"on_each_member's_sign": {"agree": 3, "disagree": 1}, "on_each_pair's_order": {"agree": 3, "disagree": 0, "too_close_to_tell": 3}}, "HSE06-D3(BJ) against r²SCAN+rVV10": {"on_each_member's_sign": {"agree": 4, "disagree": 0}, "on_each_pair's_order": {"agree": 3, "disagree": 0, "too_close_to_tell": 3}, "mean_difference": -0.045, "mean_absolute_difference_as_percent_of_the_mean_size": 6.8, "mean_absolute_difference_in_changes_between_members_as_percent_of_their_mean_size": 3.3}, "rev-vdW-DF2 against r²SCAN+rVV10": {"on_each_member's_sign": {"agree": 4, "disagree": 0}, "on_each_pair's_order": {"agree": 5, "disagree": 0, "too_close_to_tell": 1}, "mean_difference": -0.0175, "mean_absolute_difference_as_percent_of_the_mean_size": 2.7, "mean_absolute_difference_in_changes_between_members_as_percent_of_their_mean_size": 2.3}, "ωB97M-V against r²SCAN+rVV10": {"on_each_member's_sign": {"agree": 3, "disagree": 0}, "on_each_pair's_order": {"agree": 0, "disagree": 0, "too_close_to_tell": 3}, "mean_difference": -0.0833, "mean_absolute_difference_as_percent_of_the_mean_size": 10.2, "mean_absolute_difference_in_changes_between_members_as_percent_of_their_mean_size": 120.0}, "RPBE against r²SCAN+rVV10": {"on_each_member's_sign": {"agree": 3, "disagree": 1}, "on_each_pair's_order": {"agree": 3, "disagree": 0, "too_close_to_tell": 3}, "mean_difference": 0.26, "mean_absolute_difference_as_percent_of_the_mean_size": 39.5, "mean_absolute_difference_in_changes_between_members_as_percent_of_their_mean_size": 10.4}}}]}